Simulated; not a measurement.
{"material": "amorphous Mg₀.₆Y₀.₄O₁.₀₃N₀.₁₁ on GaN", "family": "amorphous insulators on GaN and silicon carbide", "design": {"channel": "GaN", "host": "Mg", "guest": "Y", "share": 0.4, "nitrogen": 0.1}, "what": "one cell of amorphous Mg₀.₆Y₀.₄O₁.₀₃N₀.₁₁", "formula": "Mg33Y22N6O57", "method": "Quenched from the melt with the learned potential PET-MAD, which also gave the vibrations, and relaxed with its cell in r²SCAN (our DFT code). The gap with vibrations is from one snapshot, so its difference from the gap at rest is noisy. A gap is at Γ. It passes over one filled level for every 20 anions, and up to as many empty ones that are spread over fewer than ten atoms. The optical permittivity is from r²SCAN in VASP.", "check_against_measurements": {"summary": "Barriers for holes were compared with 18 photoemission values from three groups, mostly of simple oxides on GaN. A change of insulator within one group's values was 0.63 eV off, against 1.03 eV for predicting no change, but among the metal oxides alone it was hardly better than predicting no change. Barriers for electrons failed the same check (1.6 eV off, no better than no change), and oxynitrides, the interface's own dipole and the other properties are unchecked.", "properties": {"barrier for holes": {"bar": "missed, with an error in a change of 0.63 eV, where 0.5 was allowed and predicting no change gives 1.03", "least_change_taken_as_resolved": "0.65 eV"}}, "failed": {"barrier for electrons": "an error in a change of 1.63 eV, against a bar of 0.50 and 1.60 for predicting no change"}}, "known_limit": "Against 12 measured cases on GaN and SiC, ten of this method's conduction edges were within about 0.8 eV, as often high as low. MgO's was about 3 eV too low, and that of an oxide of Al and Ti 1.5 eV too high. So a change in the barrier for electrons between insulators was no better than predicting none.", "caveats": ["By our own rule, a cell is partly crystallised if its cations' strongest Bragg peak is over half a perfect crystal's. Glassy ones have 0.15 to 0.4 of it, and some lie between.", "The hybrid's gaps of these glasses can miss those of real films by about 2 eV either way. Silica's is 9.9 eV against a measured 8.9 (Afanas'ev and Stesmans, 2000), and MgO's barriers on GaN are 2.3 eV for holes and 0.1 for electrons, against a measured 1.2 and 2.8 (Supardan and colleagues, 2019)."], "quench_ps": 14.1, "partly_crystallised": false, "density_g_cm3": 3.912, "optical_permittivity_zz": 3.553, "gap_ev": {"r2scan": 2.783, "hse06": 3.535, "dielectric_dependent_pbe0": 4.498, "dielectric_dependent_pbe0_with_vibrations": 4.405}, "cations": {"Mg": {"anions_around": 4.182, "median_bond_angstrom": 2.005}, "Y": {"anions_around": 5.955, "median_bond_angstrom": 2.294}}, "largest_force_left_ev_angstrom": 0.054, "structure_from_learned_potential": {"lattice_angstrom": [[11.727, 0.0, 0.0], [0.0, 11.727, 0.0], [0.0, 0.0, 11.727]], "sites_fractional": [["Mg", 0.0778, 0.5128, 0.2462], ["O", 0.3037, 0.8427, 0.2505], ["Mg", 0.2389, 0.7664, 0.679], ["O", 0.0518, 0.5763, 0.969], ["O", 0.4869, 0.2714, 0.3846], ["O", 0.3043, 0.3125, 0.5422], ["O", 0.7749, 0.3596, 0.7242], ["Mg", 0.8451, 0.2825, 0.8672], ["O", 0.9513, 0.7867, 0.9147], ["Mg", 0.0549, 0.8831, 0.5502], ["O", 0.0711, 0.0428, 0.5269], ["Y", 0.6268, 0.4084, 0.0364], ["O", 0.5571, 0.9985, 0.729], ["N", 0.7186, 0.6314, 0.3592], ["Y", 0.2567, 0.9621, 0.1133], ["O", 0.9227, 0.1334, 0.8219], ["O", 0.6628, 0.5954, 0.0236], ["O", 0.3143, 0.6594, 0.0627], ["O", 0.9207, 0.7955, 0.4901], ["O", 0.6982, 0.8772, 0.3278], ["O", 0.1354, 0.0779, 0.1784], ["O", 0.1752, 0.4266, 0.14], ["O", 0.3201, 0.7685, 0.8301], ["O", 0.9394, 0.0141, 0.0221], ["O", 0.6624, 0.4411, 0.2199], ["Mg", 0.6239, 0.7617, 0.4292], ["Y", 0.4709, 0.7027, 0.9511], ["O", 0.9969, 0.3588, 0.8149], ["Mg", 0.7971, 0.4911, 0.3037], ["Mg", 0.7616, 0.2673, 0.5776], ["Y", 0.1559, 0.7348, 0.9524], ["Y", 0.9815, 0.3576, 0.424], ["Y", 0.3681, 0.9658, 0.8024], ["O", 0.8301, 0.7442, 0.1154], ["Y", 0.2412, 0.1182, 0.5898], ["O", 0.158, 0.8171, 0.4335], ["Mg", 0.0038, 0.223, 0.7131], ["Mg", 0.4009, 0.6046, 0.4478], ["O", 0.0075, 0.1901, 0.344], ["O", 0.8183, 0.8784, 0.72], ["Y", 0.4118, 0.2136, 0.0721], ["Mg", 0.5807, 0.9901, 0.9526], ["Mg", 0.709, 0.1248, 0.0805], ["O", 0.462, 0.7484, 0.3883], ["Mg", 0.8888, 0.3165, 0.1324], ["O", 0.1491, 0.1636, 0.7518], ["N", 0.5338, 0.5022, 0.5808], ["O", 0.4882, 0.5743, 0.8214], ["Mg", 0.4216, 0.5977, 0.6761], ["O", 0.6402, 0.8451, 0.5691], ["Mg", 0.9241, 0.7489, 0.7485], ["O", 0.2177, 0.967, 0.929], ["O", 0.0158, 0.5049, 0.5989], ["Mg", 0.2783, 0.2389, 0.818], ["Mg", 0.9651, 0.0931, 0.176], ["Mg", 0.9126, 0.4652, 0.7184], ["Y", 0.834, 0.9839, 0.8718], ["Mg", 0.3214, 0.5033, 0.1263], ["Mg", 0.1618, 0.2493, 0.1498], ["N", 0.281, 0.6204, 0.5825], ["O", 0.7609, 0.3778, 0.4342], ["Mg", 0.4127, 0.4382, 0.8776], ["Mg", 0.3892, 0.703, 0.2238], ["Mg", 0.1374, 0.7887, 0.2685], ["O", 0.2348, 0.2315, 0.9811], ["O", 0.8084, 0.3799, 0.999], ["Y", 0.0752, 0.649, 0.4888], ["O", 0.3732, 0.5428, 0.288], ["O", 0.7001, 0.1148, 0.9117], ["O", 0.5998, 0.2204, 0.6075], ["O", 0.9328, 0.4272, 0.2478], ["N", 0.1399, 0.46, 0.4084], ["O", 0.379, 0.1528, 0.7201], ["O", 0.2942, 0.9274, 0.629], ["O", 0.4276, 0.4121, 0.0399], ["O", 0.2632, 0.4085, 0.8091], ["O", 0.1164, 0.8229, 0.1068], ["Y", 0.5605, 0.1797, 0.7874], ["Mg", 0.4796, 0.3229, 0.5487], ["O", 0.4171, 0.0489, 0.1711], ["Y", 0.6514, 0.2744, 0.3013], ["Y", 0.5961, 0.0355, 0.5422], ["Y", 0.333, 0.8843, 0.4408], ["O", 0.9328, 0.94, 0.2547], ["O", 0.8065, 0.17, 0.2067], ["Y", 0.8642, 0.6174, 0.9727], ["Y", 0.0833, 0.1073, 0.9336], ["O", 0.4516, 0.0915, 0.93], ["O", 0.0739, 0.7643, 0.6708], ["O", 0.4865, 0.0036, 0.3981], ["O", 0.2711, 0.0663, 0.4119], ["O", 0.8257, 0.5985, 0.7838], ["Y", 0.3022, 0.3768, 0.3558], ["O", 0.5362, 0.7447, 0.1479], ["Y", 0.1979, 0.4496, 0.6204], ["Y", 0.6496, 0.4937, 0.751], ["Mg", 0.3956, 0.131, 0.3244], ["Mg", 0.6445, 0.8536, 0.7357], ["O", 0.9331, 0.2578, 0.5731], ["O", 0.308, 0.2467, 0.2299], ["Y", 0.5368, 0.9166, 0.2379], ["N", 0.602, 0.8291, 0.9021], ["Mg", 0.6595, 0.5121, 0.4691], ["O", 0.658, 0.9669, 0.1016], ["Mg", 0.1181, 0.0658, 0.3528], ["Mg", 0.6335, 0.6129, 0.2009], ["Mg", 0.9538, 0.8611, 0.0846], ["Mg", 0.7913, 0.0166, 0.3139], ["N", 0.7726, 0.0666, 0.4825], ["O", 0.5924, 0.2372, 0.1232], ["O", 0.0285, 0.6646, 0.2989], ["O", 0.0185, 0.2488, 0.0565], ["Mg", 0.6803, 0.7972, 0.0568], ["Y", 0.8589, 0.7647, 0.3111], ["O", 0.5608, 0.3584, 0.8541], ["Mg", 0.8022, 0.895, 0.553], ["Mg", 0.9338, 0.1189, 0.4846], ["Y", 0.1142, 0.4028, 0.9518]]}, "structure_after_r2scan": {"lattice_angstrom": [[11.619, -0.24, 0.053], [-0.24, 11.668, 0.136], [0.053, 0.136, 11.762]], "sites_fractional": [["Mg", 0.0806, 0.5179, 0.2455], ["O", 0.3082, 0.8386, 0.2468], ["Mg", 0.2409, 0.7659, 0.6792], ["O", 0.0527, 0.5757, 0.9625], ["O", 0.4808, 0.2753, 0.3873], ["O", 0.2951, 0.312, 0.5435], ["O", 0.7716, 0.3461, 0.7261], ["Mg", 0.837, 0.2643, 0.871], ["O", 0.9384, 0.7856, 0.9061], ["Mg", 0.0515, 0.8809, 0.5509], ["O", 0.0639, 0.0413, 0.5283], ["Y", 0.6261, 0.4054, 0.0376], ["O", 0.5538, 0.9949, 0.7371], ["N", 0.7193, 0.6344, 0.3591], ["Y", 0.257, 0.9605, 0.1097], ["O", 0.9239, 0.1227, 0.8263], ["O", 0.6616, 0.5927, 0.0239], ["O", 0.327, 0.6577, 0.0589], ["O", 0.9119, 0.7939, 0.4981], ["O", 0.6989, 0.8806, 0.3232], ["O", 0.134, 0.071, 0.1704], ["O", 0.1722, 0.428, 0.1416], ["O", 0.3266, 0.7726, 0.8268], ["O", 0.936, 0.0005, 0.0272], ["O", 0.6671, 0.4426, 0.219], ["Mg", 0.6252, 0.7626, 0.4293], ["Y", 0.5037, 0.6984, 0.9575], ["O", 0.9985, 0.349, 0.8181], ["Mg", 0.8021, 0.498, 0.3028], ["Mg", 0.7638, 0.2594, 0.574], ["Y", 0.1791, 0.7252, 0.9541], ["Y", 0.9841, 0.3656, 0.4255], ["Y", 0.3585, 0.973, 0.8005], ["O", 0.836, 0.7456, 0.1223], ["Y", 0.2357, 0.1163, 0.5823], ["O", 0.1512, 0.8232, 0.4276], ["Mg", 0.0022, 0.2156, 0.713], ["Mg", 0.4027, 0.6052, 0.4475], ["O", 0.0373, 0.2075, 0.3394], ["O", 0.818, 0.8792, 0.7164], ["Y", 0.4007, 0.2158, 0.0678], ["Mg", 0.5816, 0.9921, 0.9518], ["Mg", 0.7027, 0.1357, 0.0814], ["O", 0.4629, 0.7531, 0.3849], ["Mg", 0.8879, 0.3165, 0.1355], ["O", 0.1491, 0.1575, 0.7467], ["N", 0.5282, 0.4997, 0.5775], ["O", 0.5008, 0.5807, 0.8168], ["Mg", 0.4237, 0.5994, 0.6757], ["O", 0.6343, 0.8457, 0.5705], ["Mg", 0.9193, 0.7466, 0.7404], ["O", 0.2095, 0.9602, 0.9283], ["O", 0.0123, 0.4999, 0.5987], ["Mg", 0.277, 0.248, 0.8022], ["Mg", 0.9607, 0.0872, 0.1677], ["Mg", 0.913, 0.4559, 0.7246], ["Y", 0.8292, 0.9689, 0.8751], ["Mg", 0.3254, 0.4999, 0.1275], ["Mg", 0.1417, 0.248, 0.1823], ["N", 0.2839, 0.6284, 0.581], ["O", 0.7611, 0.3794, 0.4343], ["Mg", 0.4141, 0.4444, 0.8774], ["Mg", 0.3942, 0.7011, 0.2219], ["Mg", 0.142, 0.7824, 0.267], ["O", 0.2355, 0.2357, 0.9651], ["O", 0.8055, 0.3687, 0.9996], ["Y", 0.0738, 0.6493, 0.4908], ["O", 0.3815, 0.5413, 0.2863], ["O", 0.7035, 0.1237, 0.9127], ["O", 0.597, 0.2203, 0.6054], ["O", 0.9338, 0.4285, 0.2474], ["N", 0.1457, 0.4723, 0.4097], ["O", 0.3817, 0.1576, 0.714], ["O", 0.2925, 0.9297, 0.6245], ["O", 0.4285, 0.4152, 0.0383], ["O", 0.2677, 0.4189, 0.7999], ["O", 0.1205, 0.8098, 0.1057], ["Y", 0.5629, 0.1818, 0.7867], ["Mg", 0.4725, 0.3181, 0.5525], ["O", 0.4115, 0.052, 0.1726], ["Y", 0.6476, 0.276, 0.3049], ["Y", 0.589, 0.0362, 0.5467], ["Y", 0.3304, 0.8833, 0.4411], ["O", 0.9429, 0.9678, 0.294], ["O", 0.8042, 0.171, 0.2098], ["Y", 0.86, 0.619, 0.968], ["Y", 0.084, 0.1057, 0.9343], ["O", 0.4484, 0.0861, 0.9319], ["O", 0.0744, 0.7594, 0.6678], ["O", 0.4862, 0.0106, 0.3974], ["O", 0.2636, 0.0594, 0.4062], ["O", 0.8237, 0.5895, 0.7815], ["Y", 0.3012, 0.3758, 0.3579], ["O", 0.545, 0.7469, 0.1492], ["Y", 0.1961, 0.4534, 0.6172], ["Y", 0.6502, 0.4852, 0.7423], ["Mg", 0.39, 0.1332, 0.3209], ["Mg", 0.6435, 0.8531, 0.7374], ["O", 0.9379, 0.2557, 0.5708], ["O", 0.3043, 0.2516, 0.2276], ["Y", 0.5289, 0.9193, 0.2418], ["N", 0.6358, 0.8362, 0.9111], ["Mg", 0.6563, 0.5085, 0.465], ["O", 0.6502, 0.9788, 0.107], ["Mg", 0.1053, 0.0477, 0.3478], ["Mg", 0.637, 0.6131, 0.2014], ["Mg", 0.966, 0.8438, 0.0614], ["Mg", 0.7861, 0.0266, 0.3202], ["N", 0.768, 0.0777, 0.4855], ["O", 0.5842, 0.2389, 0.1292], ["O", 0.0224, 0.6643, 0.3025], ["O", 0.016, 0.2425, 0.0637], ["Mg", 0.6939, 0.8196, 0.0771], ["Y", 0.863, 0.7748, 0.3167], ["O", 0.5541, 0.3567, 0.8539], ["Mg", 0.7997, 0.9021, 0.5534], ["Mg", 0.9374, 0.1229, 0.4755], ["Y", 0.1135, 0.3973, 0.956]]}, "run_times": ["r²SCAN and HSE06 on the channel's crystal in our DFT code (4 atoms): 11 s on 16 vCPUs (Intel Xeon).", "melt, quench and vibrations of the glass with PET-MAD, 6 runs (118 atoms): 2,287 to 2,419 s each on 4 vCPUs (AMD EPYC).", "r²SCAN relaxation of the glass in our DFT code, 6 runs (118 atoms): 241 to 611 s each on 16 vCPUs (Intel Xeon).", "levels of the glass in our DFT code, once with HSE06 and twice with dielectric-dependent PBE0, 6 runs (118 atoms): 428 to 730 s each on 16 vCPUs (Intel Xeon).", "melt and quench of the insulator on the channel with PET-MAD, 10 runs (299 atoms): 1,150 to 1,683 s each on 16 vCPUs (AMD EPYC).", "r²SCAN relaxation of the stack in our DFT code, 10 runs (389 atoms): 443 to 1,243 s each on 16 vCPUs (Intel Xeon)."]}